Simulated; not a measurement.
{"formula": "TiVGaC", "space_group": "P-6m2", "property": "relaxed structure and formation energy", "method": {"name": "r²SCAN", "program": "dft", "known_error": "On alloys and other crystals with few anions or none in our tests, it missed measured formation enthalpies by 0.05 eV per atom and volumes by 1.5% on average. Its competing phases and elements may have used any of our builds. Put on one zero, their energies agreed within 0.13 meV per atom in nine of ten, but about one magnetic run in fifty ended in another state."}, "notes": ["A learned potential took the relaxation's first steps, and DFT finished it. No distortion of lower symmetry was looked for, except any that an order of spins or orbitals brings, so the crystal may be unstable against one.", "The hull is built from a list of measured and predicted phases of these elements, in the same method. Most of those were relaxed by a learned potential and then loosely by DFT, which in a few left the potential's cell as it was.", "In our tests the cohesive energies of 22 transition metals missed by 0.4 eV per atom on average, and a compound carries its elements' errors in proportion.", "The states at the Fermi level are averaged over about 0.1 eV.", "A label such as Ga1 counts that element's sites, in the structure's order.", "The formation energy is relative to ω-Ti (lower in r²SCAN than its usual form), bcc V, α-Ga and graphite.", "Our list of phases has no other structure of this formula, so none was compared."], "structure": {"cell": {"a": 2.975, "c": 13.131}, "sites": [["Ti", "2g", 0, 0, 0.3321], ["V", "2h", "1/3", "2/3", 0.1586], ["Ga", "1a", 0, 0, 0], ["Ga", "1d", "1/3", "2/3", 0.5], ["C", "2i", "2/3", "1/3", 0.2417]], "relaxed_in": "r²SCAN", "before_relaxation": {"source": "a calculated one from the Open Quantum Materials Database", "space_group": "P-6m2", "cell": {"a": 2.984, "c": 13.206}, "sites": [["Ti", "2g", 0, 0, 0.3323], ["V", "2h", "1/3", "2/3", 0.1596], ["Ga", "1a", 0, 0, 0], ["Ga", "1d", "1/3", "2/3", 0.5], ["C", "2i", "2/3", "1/3", 0.2419]]}}, "values": {"formation_energy_eV_per_atom": -0.714, "energy_above_hull_meV_per_atom": 5, "cohesive_energy_eV_per_atom": 5.67, "band_gap_eV": 0.0, "states_at_fermi_level_per_eV_per_atom": 0.46, "unenhanced_sommerfeld_coefficient_mJ_per_K2_per_mol_of_atoms": 1.1, "density_g_per_cm3": 5.96, "volume_Å3_per_atom": 12.58, "magnetic_order": "none", "dimensions_of_bonding": 3, "is_polar": false, "nearest_neighbours_Å": {"V–C": 2.04, "Ti–C": 2.09, "V–Ga": 2.7, "Ti–Ga": 2.8}, "neighbours": {"Ti": "3 C at 2.09 Å, 3 Ga at 2.80 Å, 3 V at 2.85 Å and 6 Ti at 2.97 Å", "V": "3 C at 2.04 Å, 3 Ga at 2.70 Å, 3 Ti at 2.85 Å and 6 V at 2.97 Å", "Ga1": "6 V at 2.70 Å and 6 Ga at 2.97 Å [anticuboctahedron]", "Ga2": "6 Ti at 2.80 Å and 6 Ga at 2.97 Å [anticuboctahedron]", "C": "3 V at 2.04 Å and 3 Ti at 2.09 Å [CV₃Ti₃ octahedron, angles 88 to 94°]"}, "lowest_mixture_of_other_formulas": [{"formula": "Ti2GaC", "space_group": "P6_3/mmc", "share_of_atoms": 0.5, "formation_energy_eV_per_atom": -0.852, "structure_is_from": "the Materials Project"}, {"formula": "V2GaC", "space_group": "P6_3/mmc", "share_of_atoms": 0.5, "formation_energy_eV_per_atom": -0.586, "structure_is_from": "the Materials Project"}], "energy_above_that_mixture_meV_per_atom": 5}, "notes_on_the_results": {"notes": ["Through its 3 C, Ti shares edges with 3 V, and corners with 6 Ti (Ti–C–Ti 91°) and 3 V. Through its 3 C, V shares edges with 3 Ti, and corners with 3 Ti and 6 V (V–C–V 94°). That count leaves out Ga.", "No lower state came from starting with parallel or opposed spins."]}, "run_times": {"relaxation_and_ground_state": ["The learned potential PET-OMat, first guess at the structure, which DFT may not use (8 atoms): 13 s on 4 vCPUs (AMD EPYC).", "r²SCAN single point, 9 runs: from 6 s (8 atoms, 432 k-points, light settings) to 32 s (16 atoms, 288 k-points, spin-polarised, light settings) on 4 vCPUs (AMD EPYC), summing to 2.0 min.", "r²SCAN single point, 2 runs (16 atoms, 288 k-points, spin-polarised, light settings): 17 to 33 s each on 16 vCPUs (AMD EPYC).", "r²SCAN relaxation (8 atoms, 441 k-points, 6 steps): 13 s on 4 vCPUs (AMD EPYC).", "r²SCAN single point with band energies (8 atoms, 507 k-points, bands at 174 k-points): 19 s on 4 vCPUs (AMD EPYC).", "Together these used 25 vCPU-minutes."]}}